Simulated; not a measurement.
{"formula": "NbNiSe2", "space_group": "P2_1/c", "property": "plasma frequency and Fermi velocity", "method": {"name": "r²SCAN+rVV10", "program": "The DFT code and BoltzTraP2 26.3.1", "known_error": "In our tests on 28 metals, its plasma frequencies missed the measured ones by 13% in the median and were mostly too high, most of all in the magnets Fe and FeSn, at 1.7 and 2.6 times the measured."}, "notes": ["BoltzTraP2 interpolated the bands from 3900 irreducible k-points. The sums over the Fermi surface are at 300 K, without spin–orbit coupling. The plasma frequency is Drude's, unscreened. All electrons are taken to have one mean free path λ, which isn't calculated. Correlations that make electrons heavier are left out."], "structure": {"cell": {"a": 7.62, "b": 6.06, "c": 7.704, "beta": 119.35}, "sites": [["Ni", "4e", 0.1317, 0.1414, 0.0632], ["Nb", "4e", 0.0228, 0.5187, 0.8153], ["Se", "4e", 0.216, 0.7482, 0.6342], ["Se", "4e", 0.317, 0.2448, 0.9034]], "relaxed_in": "r²SCAN+rVV10", "starting_structure": "a calculated one from the Alexandria database"}, "values": {"plasma_frequency_eV": 1.61, "rms_fermi_velocity_1e5_m_per_s": 2.65, "resistivity_times_mean_free_path_1e-16_ohm_m2": 53.7, "lowest_plasma_frequency_eV": 0.96, "highest_plasma_frequency_eV": 2.31, "resistivity_times_mean_free_path_along_best_axis_1e-16_ohm_m2": 27.8, "resistivity_times_mean_free_path_along_worst_axis_1e-16_ohm_m2": 118}, "ground_state": {"method": "r²SCAN+rVV10", "program": "dft", "energy_above_hull_meV_per_atom": 64, "magnetic_order": "none"}, "notes_on_the_results": {"notes": ["The plasma frequency is 2.31 eV along b, 1.21 at 2° from c and 0.96 at 2° from the normal to the bc plane, with a root mean square of 1.61. On their own k-mesh, these sums have 0.27 states per eV and atom at the Fermi level.", "The resistivity times λ is 27.8 × 10⁻¹⁶ Ω m² along b, 87.5 along c and 118 normal to the bc plane, with a harmonic mean of 53.7."]}, "run_times": {"this_property": ["r²SCAN+rVV10 single point with band energies, 13 runs (16 atoms, 150 k-points): from 20 s (bands at 78 k-points) to 96 s (bands at 975 k-points) on 16 vCPUs, summing to 11 min.", "BoltzTraP2, band interpolation and Boltzmann transport, 4 runs (16 atoms): from 2 s (5 bands, 78 irreducible k-points) to 9 s (6 bands, 1,414 irreducible k-points) on 4 vCPUs (Intel Xeon), summing to 19 s.", "BoltzTraP2, band interpolation and Boltzmann transport (16 atoms, 6 bands, 3,900 irreducible k-points): 47 s on 32 vCPUs (AMD EPYC).", "Together these used 3.4 vCPU-hours."]}}